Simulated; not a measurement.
{"formula": "MnCo2GaN", "space_group": "P4/mmm", "property": "plasma frequency and Fermi velocity", "method": {"name": "r²SCAN", "program": "The DFT code and BoltzTraP2 26.3.1", "known_error": "In our tests on 28 metals, its plasma frequencies missed the measured ones by 13% in the median and were mostly too high, most of all in the magnets Fe and FeSn, at 1.7 and 2.6 times the measured."}, "notes": ["BoltzTraP2 interpolated the bands from 336 irreducible k-points. The sums over the Fermi surface are at 300 K, without spin–orbit coupling. The plasma frequency is Drude's, unscreened. All electrons are taken to have one mean free path λ, which isn't calculated. Correlations that make electrons heavier are left out.", "These are the figures of the magnetic order that is given, and can change much with that order.", "The remaining notes are on the crystal's structure and ground state.", "r²SCAN can give a metal moments that are too large, or that the real one lacks, and can choose the wrong order.", "r²SCAN puts the magnetic metals Cr, Fe and Co too low in energy beside many of their compounds, so this crystal's energy above the hull may be too high."], "caution": "The crystal's structure or ground state is in some doubt; see the notes after the results.", "values": {"plasma_frequency_eV": 3.6, "rms_fermi_velocity_1e5_m_per_s": 3.24, "resistivity_times_mean_free_path_1e-16_ohm_m2": 13.3, "lowest_plasma_frequency_eV": 3.08, "highest_plasma_frequency_eV": 4.47, "resistivity_times_mean_free_path_along_best_axis_1e-16_ohm_m2": 8.22, "resistivity_times_mean_free_path_along_worst_axis_1e-16_ohm_m2": 19.2, "spin_polarisation_of_current_percent": -10}, "structure": {"cell": {"a": 3.769, "c": 3.836}, "sites": [["Mn", "1a", 0, 0, 0], ["Co", "2e", 0, 0.5, 0.5], ["Ga", "1c", 0.5, 0.5, 0], ["N", "1b", 0, 0, 0.5]], "relaxed_in": "r²SCAN", "starting_structure": "a calculated one from the Alexandria database"}, "ground_state": {"method": "r²SCAN", "program": "dft", "energy_above_hull_meV_per_atom": 172, "magnetic_order": "ferromagnetic", "kind_of_order_is_decided_in_this_method": false}, "notes_on_the_results": {"notes": ["The plasma frequency is 3.08 eV in the ab plane and 4.47 along c, with a root mean square of 3.60.", "The resistivity times λ is 19.2 × 10⁻¹⁶ Ω m² in the ab plane and 8.22 along c, with a harmonic mean of 13.3.", "The mean plasma frequency is 2.41 eV for the majority spin and 2.67 eV for the minority spin, which add in squares. In these sums the two spins have 0.11 and 0.40 states per eV and atom, with root-mean-square velocities of 4.66 and 2.72 × 10⁵ m/s. With one relaxation time, the current's spin polarisation is 10%, in favour of the minority spin.", "The remaining notes are on the crystal's structure and ground state.", "The magnetic order is undecided, since the lowest states are too close to rank with confidence."]}, "run_times": {"this_property": ["r²SCAN single point with band energies (5 atoms, 1,568 k-points, bands at 135 k-points, spin-polarised): 18 s on 4 vCPUs (AMD EPYC).", "r²SCAN single point with band energies, 2 runs (5 atoms, 1,568 k-points, spin-polarised): 10 s (bands at 336 k-points) and 13 s (bands at 320 k-points) on 16 vCPUs (AMD EPYC).", "BoltzTraP2, band interpolation and Boltzmann transport, 2 runs (5 atoms): 8 s (6 bands, 135 irreducible k-points) and 8 s (7 bands, 336 irreducible k-points) on 4 vCPUs (AMD EPYC).", "Together these used 8.4 vCPU-minutes."]}}